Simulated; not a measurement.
{"material": "amorphous SiO₂/largely crystalline HfO₂ with an oxide layer of 75% Lu and 25% Nb", "family": "dipole layers between amorphous silica and largely crystalline hafnia", "design": {"dopant": "Lu", "codopant": "Nb", "share": 25}, "added_cations_1e14_per_cm2": {"Lu": 5.44, "Nb": 1.81}, "method": "Learned potentials made this structure. NEP89 quenched the two films, and PET-MAD relaxed them, and then, with every mass set to 25 u, melted the middle of the stack at 5000 K, held it at 3200 K for 4.5 ps, cooled it to 1400 K in 9 ps and then to 100 K, and relaxed it. r²SCAN at 500 eV (PAW, Γ point, dipole correction) then relaxed it for up to 12 steps, towards 0.12 eV/Å. Atoms tagged 0 stayed where the potentials put them, and those tagged 2 moved as one body. The undoped stacks' and crystalline oxides' values were calculated beforehand in the DFT code, with the same PAW files. A threshold shift is the vacuum step of a blank, which is the same stack with a layer of HfO₂, less this stack's.", "check_against_measurements": "This method missed its check: for six elements, differences between mean shifts were 0.32 V off, where 0.25 was allowed and predicting no change gives 0.44. That supports a large change's direction, and not its size. The other quantities are unchecked. No measured shift was compared for Lu. No measured shift was compared for Nb.", "limits": "There is no silicon channel, gate metal or fixed charge, and the layer was put at the interface by hand. The potentials have no explicit long-range electrostatics. PET-MAD's energies favour large dipoles more than r²SCAN's do, so it probably exaggerates differences between layers. The slab's free faces can set its gap. The melt's height is fixed by an assumed volume for each oxide, which the added thickness mostly repeats.", "note": "This is one small glass. Its step scatters from glass to glass by 0.6 to 1.2 V, depending on the layer, so only the mean of many is a prediction. A state's shares are as the DFT code divides it among the atoms, and another division would give other shares.", "zero_of_the_shifts": "The blank only adds HfO₂ to HfO₂, which should shift nothing, yet its vacuum step lies 0.26 ± 0.05 V from that of the stack with no layer, for an unknown cause. So the zero of these shifts is unsure by about that much, and those from the blank were mostly more negative than the measured ones. This layer's mean shift is negative from the blank and positive from the stack with no layer, so the calculation doesn't show which way it moves a threshold.", "threshold_shift_of_all_cells_V": {"mean": -0.088, "standard_error": 0.078, "cells": 126, "mean_from_the_stack_with_no_layer": 0.186}, "r2SCAN": {"vacuum_step_hafnia_less_silica_eV": -1.661, "slab_gap_eV": 3.457, "highest_filled_state_shares": {"Si": 0.01, "O": 0.9, "Hf": 0.02, "Lu": 0.07, "Nb": 0.01}, "lowest_empty_state_shares": {"Si": 0.01, "O": 0.32, "Hf": 0.04, "Lu": 0.0, "Nb": 0.63}, "threshold_shift_V": 0.118, "largest_force_left_eV_per_angstrom": 1.966, "dopants": {"Lu": {"effective_coordination_number": 4.76, "oxygen_bond_angstrom": 2.189, "share_of_its_oxygens_on_Si": 0.42, "share_of_its_oxygens_on_Hf": 0.62}, "Nb": {"effective_coordination_number": 4.02, "oxygen_bond_angstrom": 1.883, "share_of_its_oxygens_on_Si": 0.12, "share_of_its_oxygens_on_Hf": 0.62}}, "Si_O_Si_bridges": 42, "oxygens_on_one_Si": 12, "O_O_bonds": 0}, "structure_from_the_learned_potentials": {"cell_angstrom": [10.5, 10.5, 29.0], "elements": "Si O Si Si Si O O O O Si O O Si O O O O O Si O O Si O O Si Si O Si O Si O O O O Si O O Si O Si O O O Si Si O Si Si Si O Si O O O Si O O O O O O O O Si O O O O O Si O O Hf O Hf O O O O O O Hf O O O Hf Hf O Hf O O Hf Hf Hf O O Hf O Hf O O Hf Hf Hf O Hf O O O Hf O O Hf Hf Hf O O O O O O Hf O O Hf O O O O O O O O O O Hf O O Hf Hf O O O O Lu O O O Lu Lu Lu Lu O O O O O Lu O O O O Nb O O Nb", "tags": "0000100111000100000111001101100111011011100001101100001110011011110010002212121222122121222221112111211221222211221221211221112222211111121111111111111111111111111111", "positions_angstrom": [[8.664, 9.329, 6.224], [10.185, 8.838, 6.163], [7.684, 6.596, 6.077], [7.259, 2.282, 8.503], [8.843, 8.248, 11.135], [2.057, 10.131, 6.145], [5.978, 1.662, 7.709], [2.77, 5.144, 10.977], [4.554, 6.57, 12.296], [2.802, 2.384, 9.097], [9.453, 3.037, 5.23], [3.985, 9.291, 7.62], [4.941, 5.082, 6.25], [10.141, 0.065, 9.328], [10.035, 4.465, 7.479], [1.264, 8.725, 8.209], [8.048, 9.364, 7.744], [1.68, 3.224, 8.276], [7.469, 8.053, 8.543], [3.375, 8.843, 12.371], [3.725, 7.312, 9.724], [1.776, 8.553, 12.182], [6.226, 5.941, 5.734], [8.746, 0.332, 5.614], [5.324, 4.302, 9.103], [4.048, 6.137, 10.829], [8.416, 2.32, 7.388], [9.028, 0.672, 10.383], [4.224, 3.136, 9.218], [5.539, 1.998, 6.163], [4.389, 0.881, 5.893], [2.167, 3.645, 18.76], [10.051, 8.02, 10.052], [7.678, 1.186, 9.624], [3.386, 0.126, 6.934], [2.311, 2.147, 10.625], [0.475, 5.101, 9.895], [2.026, 5.938, 6.098], [8.931, 7.34, 12.441], [4.474, 9.846, 11.729], [6.835, 3.722, 9.051], [6.88, 1.986, 5.24], [7.811, 8.13, 5.476], [4.512, 8.522, 8.921], [0.859, 4.606, 8.393], [9.579, 1.94, 11.144], [2.763, 1.924, 12.181], [1.22, 8.806, 6.587], [1.203, 5.456, 11.315], [5.315, 5.251, 10.378], [9.922, 4.499, 5.85], [8.8, 5.603, 5.455], [1.813, 5.718, 7.698], [5.887, 7.891, 8.403], [0.23, 5.865, 16.731], [3.175, 3.172, 13.097], [5.901, 9.605, 12.543], [4.932, 5.23, 7.854], [3.539, 5.602, 5.632], [1.503, 9.445, 10.828], [1.443, 1.327, 12.991], [0.9, 5.006, 5.334], [4.705, 9.626, 10.142], [0.522, 9.214, 9.556], [7.588, 7.961, 10.146], [1.35, 7.001, 11.883], [4.967, 3.49, 5.939], [1.839, 7.519, 5.844], [1.057, 8.988, 13.548], [8.409, 1.913, 5.816], [7.998, 6.759, 7.691], [3.024, 1.074, 8.178], [6.268, 5.308, 22.244], [7.38, 3.558, 21.954], [5.443, 7.275, 19.289], [10.101, 0.056, 21.756], [3.744, 5.848, 19.209], [7.711, 1.809, 23.768], [10.147, 4.49, 17.436], [4.902, 1.806, 23.72], [10.1, 3.551, 21.752], [3.604, 0.055, 23.343], [1.028, 5.524, 20.158], [2.132, 0.055, 21.951], [7.382, 0.06, 21.954], [5.292, 6.446, 14.06], [1.016, 1.805, 22.233], [6.138, 8.916, 20.145], [1.018, 8.806, 22.236], [2.46, 8.806, 23.765], [2.459, 1.808, 23.759], [8.856, 3.556, 23.341], [1.018, 5.304, 22.234], [10.488, 3.643, 19.435], [3.664, 1.705, 19.354], [4.778, 8.144, 14.916], [6.269, 8.81, 22.242], [1.711, 0.044, 18.18], [2.241, 1.933, 17.66], [6.086, 5.394, 20.101], [4.852, 0.058, 21.76], [2.174, 7.078, 19.459], [7.456, 1.205, 18.527], [8.855, 0.058, 23.343], [7.713, 5.307, 23.77], [4.09, 3.735, 19.616], [10.154, 1.806, 23.712], [4.902, 5.307, 23.718], [2.13, 7.056, 21.952], [6.266, 1.809, 22.243], [7.661, 2.141, 16.698], [8.851, 10.328, 18.79], [3.605, 7.055, 23.344], [3.602, 3.556, 23.343], [0.21, 0.14, 19.418], [10.099, 7.054, 21.752], [4.902, 8.805, 23.715], [0.763, 8.643, 20.06], [2.459, 5.305, 23.764], [5.648, 3.459, 18.418], [7.672, 6.953, 18.557], [8.858, 7.056, 23.344], [7.712, 8.812, 23.769], [8.416, 2.87, 19.193], [7.428, 4.662, 18.801], [9.071, 5.149, 19.843], [4.851, 7.056, 21.759], [10.154, 5.304, 23.709], [4.851, 3.556, 21.76], [2.131, 3.557, 21.947], [10.154, 8.801, 23.712], [5.638, 0.062, 17.839], [6.978, 5.118, 16.883], [3.222, 10.124, 16.073], [5.587, 7.85, 17.324], [9.677, 2.547, 16.16], [0.783, 1.868, 20.236], [7.38, 7.059, 21.959], [4.679, 10.478, 19.666], [7.446, 7.116, 16.42], [0.04, 1.997, 17.986], [9.352, 3.804, 14.609], [9.445, 6.691, 16.078], [5.628, 0.475, 15.051], [5.777, 3.363, 16.249], [3.784, 2.731, 16.511], [7.416, 9.005, 15.398], [7.871, 1.214, 13.475], [1.373, 0.151, 14.743], [2.688, 3.914, 14.975], [9.957, 2.332, 13.066], [9.526, 7.131, 19.674], [8.742, 9.888, 11.434], [0.39, 4.675, 12.501], [3.691, 8.529, 19.38], [1.162, 5.521, 15.462], [7.206, 6.344, 14.517], [9.624, 5.898, 13.877], [3.996, 0.846, 12.116], [9.945, 0.98, 14.976], [1.368, 2.387, 15.822], [0.812, 6.862, 17.934], [6.992, 10.257, 13.957], [4.657, 4.881, 15.043], [6.205, 1.358, 20.097], [4.919, 9.54, 16.192]]}, "structure_after_r2SCAN": {"cell_angstrom": [10.5, 10.5, 29.0], "elements": "Si O Si Si Si O O O O Si O O Si O O O O O Si O O Si O O Si Si O Si O Si O O O O Si O O Si O Si O O O Si Si O Si Si Si O Si O O O Si O O O O O O O O Si O O O O O Si O O Hf O Hf O O O O O O Hf O O O Hf Hf O Hf O O Hf Hf Hf O O Hf O Hf O O Hf Hf Hf O Hf O O O Hf O O Hf Hf Hf O O O O O O Hf O O Hf O O O O O O O O O O Hf O O Hf Hf O O O O Lu O O O Lu Lu Lu Lu O O O O O Lu O O O O Nb O O Nb", "tags": "0000100111000100000111001101100111011011100001101100001110011011110010002212121222122121222221112111211221222211221221211221112222211111121111111111111111111111111111", "positions_angstrom": [[8.664, 9.329, 6.224], [10.185, 8.838, 6.163], [7.684, 6.596, 6.077], [7.259, 2.282, 8.503], [8.818, 8.408, 11.124], [2.057, 10.131, 6.145], [5.978, 1.662, 7.709], [2.922, 5.307, 10.997], [4.775, 6.98, 12.003], [2.824, 2.4, 9.076], [9.453, 3.037, 5.23], [3.985, 9.291, 7.62], [4.941, 5.082, 6.25], [10.15, 0.109, 9.305], [10.035, 4.465, 7.479], [1.264, 8.725, 8.209], [8.048, 9.364, 7.744], [1.68, 3.224, 8.276], [7.469, 8.053, 8.543], [3.391, 8.939, 12.423], [3.684, 7.303, 9.586], [1.783, 8.724, 12.17], [6.226, 5.941, 5.734], [8.746, 0.332, 5.614], [5.35, 4.308, 9.092], [4.198, 6.263, 10.735], [8.416, 2.32, 7.388], [9.092, 0.802, 10.356], [4.248, 3.148, 9.201], [5.539, 1.998, 6.163], [4.389, 0.881, 5.893], [2.288, 4.441, 18.311], [10.066, 8.139, 10.106], [7.692, 1.248, 9.668], [3.386, 0.126, 6.934], [2.328, 2.234, 10.602], [0.558, 5.175, 9.9], [2.026, 5.938, 6.098], [8.905, 7.549, 12.438], [4.511, 9.923, 11.689], [6.858, 3.734, 9.022], [6.88, 1.986, 5.24], [7.811, 8.13, 5.476], [4.512, 8.522, 8.921], [0.859, 4.606, 8.393], [9.768, 2.068, 11.005], [2.889, 2.063, 12.123], [1.22, 8.806, 6.587], [1.37, 5.577, 11.249], [5.396, 5.28, 10.345], [9.922, 4.499, 5.85], [8.8, 5.603, 5.455], [1.813, 5.718, 7.698], [5.887, 7.891, 8.403], [0.398, 6.613, 16.389], [3.459, 3.305, 12.928], [5.885, 9.68, 12.541], [4.932, 5.23, 7.854], [3.539, 5.602, 5.632], [1.588, 9.531, 10.771], [1.562, 1.538, 12.96], [0.9, 5.006, 5.334], [4.702, 9.625, 10.124], [0.552, 9.282, 9.538], [7.591, 8.065, 10.144], [1.354, 7.122, 11.914], [4.967, 3.49, 5.939], [1.839, 7.519, 5.844], [1.036, 9.199, 13.496], [8.409, 1.913, 5.816], [7.998, 6.759, 7.691], [3.024, 1.074, 8.178], [6.402, 6.172, 21.846], [7.514, 4.422, 21.555], [5.616, 8.126, 18.872], [10.235, 0.919, 21.358], [3.889, 6.692, 18.809], [7.845, 2.672, 23.369], [10.291, 5.247, 17.071], [5.036, 2.669, 23.321], [10.234, 4.414, 21.354], [3.738, 0.919, 22.944], [1.197, 6.36, 19.763], [2.266, 0.918, 21.552], [7.516, 0.924, 21.556], [4.978, 7.416, 13.827], [1.15, 2.669, 21.835], [6.257, 9.763, 19.757], [1.152, 9.669, 21.837], [2.594, 9.67, 23.367], [2.593, 2.672, 23.361], [8.99, 4.419, 22.942], [1.152, 6.168, 21.836], [10.645, 4.456, 19.044], [3.739, 2.501, 18.938], [4.21, 8.932, 14.95], [6.403, 9.673, 21.844], [1.666, 0.77, 17.702], [2.36, 2.657, 17.19], [6.248, 6.269, 19.728], [4.986, 0.922, 21.362], [2.323, 7.918, 19.06], [7.505, 2.024, 18.13], [8.989, 0.921, 22.944], [7.847, 6.17, 23.372], [4.15, 4.554, 19.18], [10.288, 2.67, 23.314], [5.036, 6.17, 23.32], [2.264, 7.919, 21.554], [6.4, 2.672, 21.845], [7.679, 2.929, 16.309], [8.896, 11.154, 18.418], [3.739, 7.918, 22.946], [3.736, 4.419, 22.945], [0.263, 0.991, 19.022], [10.233, 7.918, 21.354], [5.036, 9.669, 23.317], [0.902, 9.489, 19.67], [2.593, 6.169, 23.366], [5.729, 4.346, 18.014], [7.789, 7.782, 18.211], [8.992, 7.919, 22.945], [7.846, 9.675, 23.371], [8.521, 3.682, 18.779], [7.565, 5.482, 18.437], [9.238, 5.978, 19.432], [4.985, 7.919, 21.361], [10.288, 6.167, 23.311], [4.985, 4.419, 21.362], [2.265, 4.421, 21.549], [10.288, 9.664, 23.313], [5.697, 0.913, 17.478], [7.214, 5.909, 16.499], [3.245, 11.308, 15.792], [5.823, 8.752, 16.917], [9.729, 3.279, 15.886], [0.944, 2.691, 19.85], [7.514, 7.923, 21.561], [4.773, 11.318, 19.303], [7.623, 7.918, 16.075], [0.141, 2.784, 17.669], [9.384, 4.399, 14.266], [9.608, 7.36, 15.681], [5.875, 0.791, 14.651], [5.846, 4.289, 15.843], [3.901, 3.525, 16.106], [8.07, 9.729, 15.013], [8.015, 1.662, 13.111], [1.312, 0.462, 14.737], [2.768, 4.492, 14.506], [10.137, 2.748, 12.878], [9.671, 7.966, 19.281], [8.713, 10.059, 11.469], [0.748, 4.749, 12.494], [3.837, 9.385, 18.887], [1.354, 6.238, 15.14], [6.813, 7.471, 14.388], [10.066, 6.355, 13.667], [4.046, 0.921, 12.004], [10.042, 1.596, 14.83], [1.377, 3.223, 15.49], [0.948, 7.672, 17.536], [7.322, 10.601, 13.548], [4.545, 5.751, 14.724], [6.292, 2.235, 19.713], [4.844, 10.387, 15.902]]}, "run_times": ["melt and quench of 2 cells with the learned potential PET-MAD, 64 runs (166 atoms): 3,004 to 6,030 s each on 4 vCPUs (AMD EPYC).", "r²SCAN relaxation, 127 runs (166 atoms): 113 to 1,209 s each on 16 vCPUs (AMD EPYC, Intel Xeon).", "HSE06 single point, 4 runs (166 atoms): 428 to 587 s each on 16 vCPUs (AMD EPYC)."]}